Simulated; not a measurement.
{"formula": "InAlP2", "space_group": "I-42d", "property": "an insulator's quasiparticle gap, as photoemission measures it", "method": {"name": "G₀W₀, starting from the crystal as relaxed in r²SCAN", "program": "dft", "settings": {"start": "r²SCAN"}, "as_run": ["G₀W₀ from r²SCAN, by the DFT code, on the structure that r²SCAN relaxed in the DFT code, with the screening's full dependence on frequency and without spin–orbit coupling or phonons."], "by_quantity": ["band gap, least direct gap: G₀W₀ from r²SCAN"], "in_general": "One step of many-body perturbation theory corrects a starting functional's band edges for screened exchange and correlation. Excitons, phonons and spin–orbit coupling, which usually lower absorption edges, are left out. Started from r²SCAN it averaged 0.1 eV above 24 simple solids' measured gaps, and started from HSE06 0.3, scattering by 0.2. From r²SCAN, shallow filled d levels left gaps too narrow, by 1.4 eV in CuCl and 0.5 in ZnO, probably partly because our basis is incomplete. The DFT code calculates the quasiparticle levels. Our own scripts extrapolate them in plane waves and k-points, interpolate the corrections onto the crystal's denser bands, and for heavy atoms may estimate spin–orbit coupling from its effect in r²SCAN.", "caveats": ["The real crystal is zinc blende with In and Al at random. This is an ordered model of it, of the chalcopyrite type."]}, "notes": ["G₀W₀ from r²SCAN, by the DFT code, on the structure that r²SCAN relaxed in the DFT code, with the screening's full dependence on frequency and without spin–orbit coupling or phonons."], "values": {"band_gap_by_G₀W₀_from_r²SCAN_in_eV": 2.57, "least_direct_gap_by_G₀W₀_from_r²SCAN_in_eV": 2.57, "excess_of_the_least_direct_gap_over_the_band_gap_by_G₀W₀_from_r²SCAN_in_eV": 0}, "structure": {"cell": {"a": 5.691, "c": 11.327}, "sites": [["In", "4a", 0, 0, 0], ["Al", "4b", 0, 0, 0.5], ["P", "8d", 0.2773, 0.25, 0.125]], "relaxed_in": "r²SCAN", "starting_structure": "a calculated one from the Alexandria database"}, "notes_on_the_results": {"notes": ["Band gap by G₀W₀: 2.57 eV, direct, at Γ.", "In r²SCAN, G₀W₀'s two edge states lie 2.00 eV apart. With bare exact exchange in place of r²SCAN's exchange and correlation they would lie 7.2 eV apart, so screening takes back 4.6 eV. The quasiparticles' weights Z are 0.77 at the top and 0.80 at the bottom.", "Convergence: 75 k-points, with the screening and the empty bands cut off at 100 eV, give an unconverged 2.38 eV. Extrapolating the mesh, from 32 and 75 points, changes that by +0.01 eV. Extrapolating the basis, by runs with harder PAW files and cutoffs of up to 260 eV on a coarser mesh, and by a remainder that is fitted to higher cutoffs in small cells, changes it by +0.18 eV. The numerical error is about ±0.06 eV, mostly from the basis.", "Spin–orbit coupling changes r²SCAN's gap by under 0.02 eV."], "on_the_method": {"caveats": ["The numerical error is about ±0.06 eV, mostly from the basis."], "uncertainty_of_the_calculation": {"band gap": "0.06 eV"}}}, "run_times": {"this_calculation": ["G₀W₀@r²SCAN quasiparticle energies with their ground state, 7 runs (8 atoms): from 11 s (4 k-points, 442 bands, 100 eV screening cutoff) to 75 s (75 k-points, 442 bands, 100 eV screening cutoff) on 4 vCPUs (AMD EPYC), summing to 4.3 min.", "r²SCAN single point with band energies (8 atoms, 75 k-points, bands at 15 k-points): 9 s on 4 vCPUs (AMD EPYC).", "r²SCAN+SOC single point with band energies (8 atoms, 75 k-points, with a search for the band edges over many further k-points): 10 s on 16 vCPUs (AMD EPYC).", "Together these used 20 vCPU-minutes."]}}